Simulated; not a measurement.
{"material": "amorphous Ag₆Te₈₇Se₇", "family": "selector and phase-change alloys", "design": {"base": "Te", "second": "Ag", "second_percent": 6, "third": "Se", "third_percent": 7, "fourth": null, "fourth_percent": 0}, "nominal_atomic_percent": {"Ag": 6.0, "Se": 7.0, "Te": 87.0}, "method": "One cell of this glass, which learned potentials quenched from the melt and DFT then relaxed. One cell's values scatter about the glass's. The melts were cooled under a load, which was chosen to bring six trial glasses near their measured densities. So fast a quench leaves more disorder than a real glass has, and the composition may really crystallise or unmix. VASP then calculated the cells in r²SCAN+rVV10 at one k-point, without spin. A cell counts as relaxed if no force is over 0.15 eV/Å. A learned potential proposes how the ions follow a strain or a field, and directions in which it slides are pinned. That can leave one cell's modulus a fifth too high. The moduli are Voigt's averages, an upper bound. Neighbours are counted within 0.4 Å of the sum of their covalent radii but not across four-membered rings, and their means are over the atoms. The mean bond length averages each kind of bond's median. The formation energy is from the elements' crystals and molecules, whose runs had their own cutoff and k-meshes, with no correction. The electrons' responses are plain r²SCAN's. The spectrum is of independent electrons on a finer mesh, with the empty bands raised by HSE06's shift. Tauc's line is fitted where α is 100,000 to 400,000 per cm. The index is at 1550 nm, from that spectrum alone. The index leaves out the defects' absorption, below the Tauc gap or under 0.25 eV in r²SCAN. A nearly gapless cell's index can be a fifth from the others'.", "check_against_measurements": {"summary": "Against measurements on chalcogenide films and glasses, this method's mean error, and its root-mean-square error in a change, were: density 3% low and 4% (32 cases, and 1 with no value); Young's modulus 14% low and 20% (32 cases); index 7% high and 11% (18 cases); dielectric constant κ 4% high and 24% (8 cases, and 2 with no value); Tauc gap 22% low and 29% (27 cases). Over amorphous materials of all sorts, they were 1% high and 2% for 50 bond lengths, and 1% high and 13% for 53 coordination numbers. Between like materials the Tauc gap did no better than predicting no change. There were too few cases to judge dielectric constant κ. No formation energy or thermal conductivity was compared.", "properties": {"density": {"bar": "met", "least_change_taken_as_resolved": "10%"}, "Young's modulus": {"bar": "missed, with an error in a change of 20%, against a bar of 13% and 44% for predicting no change", "least_change_taken_as_resolved": "22%"}, "refractive index": {"bar": "missed, with an error in a change of 11%, against a bar of 3.5% and 22% for predicting no change", "least_change_taken_as_resolved": "13%"}, "mean bond length": {"bar": "missed, with an error in a change of 2.7% among films, against a bar of 2% and 22% for predicting no change", "least_change_taken_as_resolved": "4%"}, "mean coordination number": {"bar": "missed, with an error in a change of 13% (15% among films), against a bar of 10% and 69% for predicting no change", "least_change_taken_as_resolved": "17%"}}, "failed": {"Tauc gap, between like materials": "an error in a change of 29%, against a bar of 9% and 24% for predicting no change"}}, "atoms_in_the_cell": {"Ag": 6, "Se": 7, "Te": 87}, "density_g_per_cm3": 5.976, "youngs_modulus_gpa": 21.245, "mean_coordination": 2.72, "mean_bond_length_angstrom": 2.851, "formation_energy_ev_per_atom": 0.109, "bulk_modulus_gpa": 19.308, "shear_modulus_gpa": 8.068, "failures": [], "structure_from_the_learned_potential": {"cubic_cell_side_angstrom": 14.834, "positions_angstrom": {"Ag": [[10.195, 14.319, 2.105], [9.765, 9.08, 12.53], [14.291, 7.18, 9.269], [3.542, 12.678, 13.822], [5.633, 10.003, 3.545], [7.562, 6.217, 2.572]], "Se": [[2.282, 11.443, 1.062], [5.33, 1.141, 12.125], [5.419, 5.469, 9.967], [6.67, 12.626, 10.938], [8.456, 3.886, 1.201], [10.018, 10.328, 3.116], [1.875, 6.028, 0.626]], "Te": [[9.206, 4.888, 5.995], [0.72, 9.707, 12.176], [3.274, 0.499, 5.122], [2.995, 2.317, 8.95], [12.014, 1.627, 1.398], [8.203, 14.726, 4.035], [12.256, 4.79, 6.574], [13.725, 0.828, 6.628], [0.031, 3.069, 13.772], [0.211, 2.143, 2.717], [1.504, 14.648, 1.503], [5.397, 4.112, 5.922], [5.215, 12.476, 4.672], [0.867, 0.618, 12.177], [3.224, 0.594, 13.958], [8.507, 12.147, 5.457], [0.222, 5.124, 7.543], [0.197, 10.154, 0.22], [7.798, 10.427, 1.794], [13.258, 6.313, 11.803], [9.887, 5.293, 14.271], [9.017, 0.79, 13.56], [9.879, 6.672, 3.914], [12.247, 9.113, 8.808], [5.424, 13.51, 2.008], [5.859, 1.805, 7.38], [5.05, 6.269, 1.544], [4.379, 8.409, 7.389], [11.606, 13.863, 12.642], [11.017, 12.136, 6.706], [8.035, 5.194, 12.152], [13.23, 10.994, 11.239], [2.859, 3.595, 14.798], [10.076, 12.319, 10.745], [11.022, 4.105, 2.547], [11.408, 8.568, 1.726], [8.49, 9.003, 6.571], [8.038, 3.092, 8.874], [12.382, 12.535, 1.577], [14.722, 8.635, 2.884], [8.441, 6.629, 8.147], [2.955, 7.838, 13.259], [1.904, 5.93, 11.472], [2.164, 14.716, 7.797], [6.918, 2.622, 3.422], [6.275, 6.971, 13.748], [2.198, 11.878, 6.189], [7.603, 0.607, 10.084], [4.62, 11.239, 7.57], [4.071, 4.312, 12.009], [14.734, 7.691, 5.661], [12.877, 11.009, 4.959], [12.307, 8.382, 13.497], [9.887, 14.277, 8.798], [3.854, 5.416, 7.967], [9.617, 1.336, 5.982], [4.543, 13.704, 9.826], [14.195, 13.248, 3.763], [13.065, 0.567, 10.726], [12.026, 8.135, 6.145], [2.171, 2.975, 4.623], [1.79, 8.777, 9.341], [14.043, 12.976, 9.366], [2.614, 12.039, 11.216], [5.735, 10.891, 13.78], [3.502, 6.38, 4.088], [0.482, 3.355, 9.724], [4.62, 1.286, 2.481], [4.482, 9.825, 11.471], [7.738, 8.623, 10.741], [14.164, 5.494, 0.589], [10.454, 11.466, 14.159], [8.374, 13.168, 0.198], [13.705, 4.843, 3.403], [11.129, 6.425, 9.937], [4.173, 9.513, 1.091], [0.27, 10.523, 7.753], [10.311, 3.765, 10.736], [11.918, 2.424, 7.99], [2.585, 8.985, 3.753], [6.144, 7.826, 5.164], [11.844, 0.246, 4.587], [12.031, 2.552, 13.578], [8.668, 7.835, 0.248], [14.109, 13.919, 14.487], [7.598, 10.847, 9.049], [6.662, 2.08, 14.147]]}}, "structure_relaxed_by_dft": {"cubic_cell_side_angstrom": 15.063, "positions_angstrom": {"Ag": [[10.538, 14.372, 2.155], [9.716, 9.387, 12.766], [14.777, 7.299, 9.507], [3.655, 12.853, 14.413], [5.81, 10.323, 3.597], [7.659, 6.658, 2.624]], "Se": [[2.175, 11.534, 1.243], [5.299, 1.182, 12.336], [5.6, 5.491, 10.174], [6.554, 12.528, 11.206], [8.294, 3.945, 1.542], [10.21, 10.493, 3.278], [1.774, 5.944, 0.789]], "Te": [[9.244, 4.999, 6.309], [0.742, 9.906, 12.377], [3.255, 0.668, 4.949], [2.916, 2.129, 8.96], [11.864, 1.665, 1.374], [8.723, 14.832, 4.201], [12.221, 5.045, 6.776], [14.282, 1.458, 7.076], [14.927, 3.095, 14.012], [14.92, 2.092, 2.714], [1.449, 14.91, 1.546], [5.263, 4.298, 6.092], [5.208, 12.833, 4.654], [0.951, 0.61, 12.45], [3.344, 0.551, 14.214], [9.052, 12.343, 5.61], [0.145, 5.383, 7.562], [0.166, 10.253, 0.256], [8.048, 10.761, 1.918], [13.372, 6.411, 11.829], [10.101, 5.453, 14.287], [9.281, 0.594, 13.468], [10.119, 6.826, 3.843], [12.529, 9.03, 8.926], [5.602, 13.991, 2.082], [5.889, 1.761, 6.988], [5.161, 6.54, 1.474], [4.372, 8.535, 7.513], [11.928, 13.922, 12.781], [11.448, 12.528, 7.016], [8.249, 4.988, 12.275], [13.412, 10.992, 11.322], [2.784, 3.699, 14.991], [10.268, 12.475, 10.917], [10.874, 4.157, 2.557], [11.414, 8.539, 1.877], [8.583, 9.102, 6.76], [8.015, 2.773, 8.628], [12.841, 12.76, 1.726], [14.826, 8.583, 2.805], [8.365, 6.815, 8.358], [3.092, 8.093, 13.401], [2.093, 6.152, 11.692], [2.159, 14.871, 7.49], [7.326, 2.768, 3.641], [6.375, 6.812, 13.916], [2.384, 11.949, 6.091], [7.506, 0.506, 10.176], [4.69, 11.35, 7.621], [4.127, 4.345, 12.212], [14.787, 7.821, 5.692], [13.198, 11.274, 5.247], [12.504, 8.683, 13.215], [9.952, 14.508, 9.122], [3.897, 5.42, 8.29], [10.21, 1.325, 6.047], [4.568, 13.887, 10.326], [14.631, 13.27, 3.812], [13.36, 0.439, 10.87], [12.096, 8.319, 6.2], [1.81, 3.002, 4.536], [1.941, 9.074, 9.529], [14.358, 13.091, 9.408], [2.609, 12.343, 11.781], [5.77, 10.951, 14.243], [3.658, 6.575, 4.16], [0.4, 3.157, 9.487], [5.038, 1.606, 2.449], [4.596, 10.067, 11.817], [7.693, 8.876, 10.911], [14.287, 5.498, 0.572], [10.662, 11.562, 14.391], [8.678, 13.295, 0.239], [13.717, 4.895, 3.305], [11.144, 6.549, 10.078], [4.115, 9.538, 1.275], [0.393, 10.688, 7.84], [10.422, 3.785, 10.809], [12.05, 2.687, 8.274], [2.398, 9.058, 3.744], [6.089, 8.029, 5.148], [12.658, 0.669, 4.826], [12.037, 2.623, 13.835], [8.746, 7.865, 0.017], [14.534, 14.137, 14.705], [7.636, 10.934, 9.057], [6.965, 1.842, 14.25]]}}, "run_times": ["melt and quench on the learned potential PET-MAD-S 1.6 (with VASP's single points, to correct its pressure), 6 runs (100 atoms): 3,601 to 6,275 s each on 4 vCPUs (AMD EPYC, Intel Xeon).", "r²SCAN+rVV10 relaxation in VASP, 6 runs (100 atoms): 1,071 to 4,260 s each on 16 vCPUs (AMD EPYC, Intel Xeon).", "a step, with no result, 4 runs: 69 to 152 s each on 16 vCPUs (AMD EPYC, Intel Xeon).", "r²SCAN+rVV10 elastic constants in VASP, 6 runs (100 atoms): 1,348 to 2,783 s each on 16 vCPUs (AMD EPYC, Intel Xeon).", "HSE06 levels in VASP, 4 runs (100 atoms): 230 to 407 s each on 16 vCPUs (AMD EPYC, Intel Xeon).", "r²SCAN optical spectrum in VASP, 4 runs (100 atoms): 455 to 1,159 s each on 16 vCPUs (AMD EPYC, Intel Xeon)."]}